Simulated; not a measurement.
{"formula": "C12H8N2O5", "space_group": "C2/c", "property": "spin–orbit splittings at the band edges", "method": {"name": "r²SCAN with spin–orbit coupling", "program": "dft", "known_error": "In our tests on 11 semiconductors with no atom heavier than tellurium, r²SCAN's split-off energies were typically 5% under the measured ones (in Carrier and Wei, arXiv:cond-mat/0403409), while its gaps are usually too narrow, and its spin splittings have had only one test against measurement (Sakano et al., arXiv:1205.3005)."}, "notes": ["The bands, and so the gap, were made self-consistent with spin–orbit coupling, with no atom moved.", "The crystal has an inversion, which with time reversal keeps every level twofold, so no band's spins are split.", "The remaining notes are on the crystal's structure and ground state.", "In a crystal of molecules, the gap in r²SCAN+rVV10 was typically 35 to 45% narrower than by G₀W₀ in our tests."], "values": {"r²SCAN_gap_without_the_coupling_eV": 2.2, "r²SCAN_gap_with_the_coupling_eV": 2.2, "valence_top_at": "Γ", "conduction_bottom_at": "Γ", "valence_spin_splitting_meV": 0, "valence_spin_splitting_coefficient_α_eV_Å": 0, "conduction_spin_splitting_meV": 0, "conduction_spin_splitting_coefficient_α_eV_Å": 0}, "structure": {"cell": {"a": 12.288, "b": 9.175, "c": 9.514, "beta": 92.59}, "sites": [["C", "8f", 0.0088, 0.2482, 0.0894], ["C", "8f", 0.0317, 0.3143, 0.5322], ["C", "8f", 0.0407, 0.1208, 0.3653], ["C", "8f", 0.1202, 0.2521, 0.6064], ["C", "8f", 0.1282, 0.0573, 0.4411], ["C", "8f", 0.1683, 0.1232, 0.5635], ["H", "8f", 0.0057, 0.4112, 0.9274], ["H", "8f", 0.079, 0.293, 0.1471], ["H", "8f", 0.1639, 0.0427, 0.9035], ["H", "8f", 0.2369, 0.077, 0.6237], ["O", "4e", 0, 0.0461, 0.25], ["O", "8f", 0.1333, 0.4529, 0.7505], ["O", "8f", 0.2306, 0.2636, 0.8088], ["N", "8f", 0.1641, 0.3271, 0.7299]], "relaxed_in": "r²SCAN+rVV10", "starting_structure": "a measured one from the Crystallography Open Database"}, "ground_state": {"method": "r²SCAN+rVV10", "program": "dft", "energy_above_hull_meV_per_atom": 482, "magnetic_order": "none"}, "notes_on_the_results": {"notes": ["Without the coupling, neither edge is a threefold level that lies clear of the other bands, so no split-off energy is given."]}, "run_times": {"this_property": ["r²SCAN single point, 2 runs (54 atoms): 5 s (18 k-points) and 17 s (72 k-points) on 16 vCPUs.", "r²SCAN single point with band energies, 2 runs (54 atoms, 18 k-points): 16 s (bands at 13 k-points) and 18 s (bands at 51 k-points) on 16 vCPUs (Intel Xeon).", "r²SCAN+SOC single point with band energies (54 atoms, 18 k-points, with a search for the band edges over many further k-points): 23 s on 16 vCPUs (Intel Xeon).", "Together these used 21 vCPU-minutes."]}}